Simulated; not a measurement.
{"material": "amorphous SiO₂/largely crystalline HfO₂ with an oxide layer of 75% Ce and 25% Nb", "family": "dipole layers between amorphous silica and largely crystalline hafnia", "design": {"dopant": "Nb", "codopant": "Ce", "share": 75}, "added_cations_1e14_per_cm2": {"Ce": 5.44, "Nb": 1.81}, "method": "Learned potentials made this structure. NEP89 quenched the two films, and PET-MAD relaxed them, and then, with every mass set to 25 u, melted the middle of the stack at 5000 K, held it at 3200 K for 4.5 ps, cooled it to 1400 K in 9 ps and then to 100 K, and relaxed it. r²SCAN at 500 eV (PAW, Γ point, dipole correction) then relaxed it for up to 12 steps, towards 0.12 eV/Å. Atoms tagged 0 stayed where the potentials put them, and those tagged 2 moved as one body. The undoped stacks' and crystalline oxides' values were calculated beforehand in the DFT code, with the same PAW files. A threshold shift is the vacuum step of a blank, which is the same stack with a layer of HfO₂, less this stack's.", "check_against_measurements": "This method missed its check: for six elements, differences between mean shifts were 0.32 V off, where 0.25 was allowed and predicting no change gives 0.44. That supports a large change's direction, and not its size. The other quantities are unchecked. No measured shift was compared for Ce. No measured shift was compared for Nb.", "limits": "There is no silicon channel, gate metal or fixed charge, and the layer was put at the interface by hand. The potentials have no explicit long-range electrostatics. PET-MAD's energies favour large dipoles more than r²SCAN's do, so it probably exaggerates differences between layers. The slab's free faces can set its gap. The melt's height is fixed by an assumed volume for each oxide, which the added thickness mostly repeats.", "note": "This is one small glass. Its step scatters from glass to glass by 0.6 to 1.2 V, depending on the layer, so only the mean of many is a prediction. A state's shares are as the DFT code divides it among the atoms, and another division would give other shares.", "zero_of_the_shifts": "The blank only adds HfO₂ to HfO₂, which should shift nothing, yet its vacuum step lies 0.26 ± 0.05 V from that of the stack with no layer, for an unknown cause. So the zero of these shifts is unsure by about that much, and those from the blank were mostly more negative than the measured ones.", "threshold_shift_of_all_cells_V": {"mean": -0.548, "standard_error": 0.058, "cells": 121, "mean_from_the_stack_with_no_layer": -0.285}, "r2SCAN": {"vacuum_step_hafnia_less_silica_eV": -1.204, "slab_gap_eV": 1.357, "highest_filled_state_shares": {"Si": 0.0, "O": 0.95, "Hf": 0.04, "Ce": 0.0, "Nb": 0.0}, "lowest_empty_state_shares": {"Si": 0.0, "O": 0.05, "Hf": 0.0, "Ce": 0.94, "Nb": 0.0}, "threshold_shift_V": -0.637, "largest_force_left_eV_per_angstrom": 0.081, "dopants": {"Ce": {"effective_coordination_number": 5.2, "oxygen_bond_angstrom": 2.234, "share_of_its_oxygens_on_Si": 0.46, "share_of_its_oxygens_on_Hf": 0.38}, "Nb": {"effective_coordination_number": 4.28, "oxygen_bond_angstrom": 1.917, "share_of_its_oxygens_on_Si": 0.22, "share_of_its_oxygens_on_Hf": 0.44}}, "Si_O_Si_bridges": 40, "oxygens_on_one_Si": 16, "O_O_bonds": 0}, "structure_from_the_learned_potentials": {"cell_angstrom": [10.5, 10.5, 30.0], "elements": "Si O O O O Si Si O O O Si O Si O O Si Si O Si Si O O O O O O O Si O O Si O O O O O O O Si O Si Si O O Si O Si O O O O Si O O O O Si O O O Si O O Si O O Si O O Si Si Si O O O O Hf O O Hf Hf O O O O O Hf O O O O O Hf O O O Hf O O O O O O Hf O O Hf Hf Hf O O O O O Hf O O Hf Hf Hf O O Hf O O Hf O O O O Hf Hf O O Hf O Hf O Hf Hf O Hf Hf O O O O Ce Ce O O Ce O Nb O Nb Ce O Ce O O O O O O O O O Ce", "tags": "1111101001001000110101010100110100111100100110101001001000011110010110111121112112111211121211222122111121221212211111122222212121221122221222221111111111111111111111111", "positions_angstrom": [[8.461, 1.252, 17.143], [5.634, 0.251, 15.07], [1.6, 8.208, 11.475], [10.075, 1.092, 16.831], [1.901, 5.37, 18.866], [1.683, 9.349, 6.206], [9.168, 6.866, 9.873], [3.358, 4.165, 8.802], [4.925, 0.256, 5.964], [8.383, 8.046, 10.597], [9.61, 0.079, 6.39], [5.833, 0.377, 8.43], [4.067, 2.415, 11.751], [0.012, 7.313, 9.082], [5.95, 8.423, 5.634], [5.747, 9.278, 8.7], [8.492, 2.935, 10.091], [1.541, 4.942, 10.389], [7.364, 8.308, 6.478], [9.499, 2.569, 12.658], [2.105, 6.207, 8.049], [2.728, 2.191, 12.654], [8.967, 1.576, 6.212], [1.996, 1.4, 15.047], [4.511, 8.769, 7.755], [5.61, 8.901, 10.214], [7.072, 8.589, 8.062], [4.584, 9.181, 6.161], [6.976, 9.026, 12.418], [5.419, 1.641, 12.434], [1.116, 0.447, 8.511], [4.472, 3.978, 11.839], [8.209, 4.13, 6.902], [3.106, 8.949, 5.483], [6.22, 6.616, 11.661], [9.85, 9.739, 11.695], [7.333, 3.838, 10.726], [2.401, 9.763, 16.681], [8.014, 2.541, 7.134], [8.266, 6.064, 8.803], [2.075, 8.151, 16.942], [0.682, 6.831, 7.678], [0.907, 7.991, 6.599], [1.686, 10.364, 12.756], [5.781, 8.152, 11.632], [1.533, 2.036, 8.496], [1.65, 1.326, 13.497], [8.243, 2.182, 8.706], [9.741, 6.014, 11.148], [2.145, 10.183, 7.518], [6.48, 2.259, 6.726], [0.961, 9.723, 11.458], [10.131, 0.107, 7.948], [10.202, 5.732, 7.022], [8.994, 1.897, 11.256], [7.892, 6.78, 6.309], [8.597, 5.654, 7.253], [3.987, 2.076, 7.536], [8.492, 9.428, 6.071], [10.446, 3.847, 12.243], [0.062, 4.631, 10.859], [1.909, 2.798, 18.41], [9.802, 3.842, 9.691], [5.31, 1.259, 7.168], [0.48, 10.253, 5.512], [3.648, 2.015, 10.196], [3.064, 2.584, 8.734], [1.261, 10.431, 10.04], [4.252, 8.246, 12.218], [2.675, 5.5, 9.369], [3.001, 7.325, 11.719], [8.593, 8.761, 12.047], [1.377, 7.995, 18.424], [5.346, 2.869, 18.732], [1.862, 9.33, 22.703], [7.809, 7.006, 16.258], [7.259, 9.364, 19.172], [3.602, 7.916, 20.295], [8.86, 9.33, 22.702], [5.31, 6.95, 20.385], [1.933, 6.833, 20.357], [3.612, 9.004, 24.516], [1.119, 7.644, 15.748], [8.813, 5.161, 18.972], [8.975, 0.07, 19.11], [1.858, 1.358, 22.502], [0.202, 4.225, 18.873], [0.117, 5.442, 20.765], [3.587, 5.419, 20.835], [5.361, 4.079, 22.702], [7.554, 2.079, 16.005], [8.862, 4.082, 22.705], [3.585, 4.205, 19.102], [7.076, 0.181, 20.84], [3.611, 1.311, 24.456], [0.11, 6.564, 24.467], [3.613, 10.443, 22.985], [7.074, 2.718, 20.66], [7.111, 6.562, 24.461], [1.862, 4.082, 22.7], [8.95, 8.093, 18.907], [3.579, 0.316, 20.867], [3.542, 2.76, 20.478], [5.268, 1.426, 20.358], [0.114, 3.752, 24.515], [7.075, 7.97, 20.644], [5.361, 7.858, 24.092], [0.11, 10.445, 22.986], [7.039, 4.119, 19.207], [7.11, 3.752, 24.517], [7.692, 10.232, 17.049], [0.11, 9.006, 24.515], [8.859, 1.358, 22.505], [4.02, 4.34, 16.907], [0.08, 9.336, 19.369], [5.326, 5.474, 18.956], [5.552, 0.109, 18.801], [8.797, 1.572, 20.416], [8.88, 6.694, 20.395], [8.86, 7.858, 24.093], [8.862, 6.61, 22.508], [3.612, 6.562, 24.464], [5.36, 2.607, 24.091], [5.359, 1.357, 22.506], [0.111, 1.312, 24.458], [1.885, 1.493, 20.363], [7.109, 9.004, 24.516], [0.224, 7.96, 20.776], [5.359, 6.605, 22.508], [6.816, 5.376, 14.457], [8.861, 2.607, 24.091], [1.86, 7.859, 24.096], [0.158, 0.223, 20.942], [7.11, 5.448, 20.838], [0.112, 5.197, 22.993], [5.362, 9.329, 22.7], [3.612, 5.196, 22.991], [7.112, 1.311, 24.463], [1.602, 1.236, 16.979], [7.112, 5.194, 22.99], [1.86, 6.61, 22.511], [1.861, 2.607, 24.088], [7.112, 10.445, 22.989], [3.611, 3.753, 24.516], [5.881, 8.031, 18.327], [0.011, 2.695, 20.205], [5.491, 3.006, 14.769], [5.686, 6.447, 16.688], [0.62, 6.872, 13.819], [10.116, 4.041, 16.972], [5.681, 8.274, 15.529], [6.365, 4.646, 12.51], [1.515, 0.254, 18.818], [6.583, 1.411, 14.047], [6.713, 4.362, 17.09], [5.166, 2.948, 16.604], [7.706, 8.842, 15.162], [3.585, 7.56, 16.955], [8.536, 4.499, 15.672], [8.042, 0.266, 13.982], [10.101, 5.328, 14.472], [0.062, 1.692, 13.455], [8.247, 2.323, 18.44], [2.506, 6.361, 12.913], [8.162, 3.02, 13.504], [9.101, 8.001, 13.398], [3.438, 6.59, 10.309], [3.955, 1.516, 16.902], [4.681, 9.774, 16.964]]}, "structure_after_r2SCAN": {"cell_angstrom": [10.5, 10.5, 30.0], "elements": "Si O O O O Si Si O O O Si O Si O O Si Si O Si Si O O O O O O O Si O O Si O O O O O O O Si O Si Si O O Si O Si O O O O Si O O O O Si O O O Si O O Si O O Si O O Si Si Si O O O O Hf O O Hf Hf O O O O O Hf O O O O O Hf O O O Hf O O O O O O Hf O O Hf Hf Hf O O O O O Hf O O Hf Hf Hf O O Hf O O Hf O O O O Hf Hf O O Hf O Hf O Hf Hf O Hf Hf O O O O Ce Ce O O Ce O Nb O Nb Ce O Ce O O O O O O O O O Ce", "tags": "1111101001001000110101010100110100111100100110101001001000011110010110111121112112111211121211222122111121221212211111122222212121221122221222221111111111111111111111111", "positions_angstrom": [[8.262, 1.059, 17.031], [5.488, 0.129, 14.908], [1.529, 8.177, 11.463], [9.863, 0.887, 16.68], [1.643, 5.192, 18.702], [1.683, 9.349, 6.206], [9.154, 6.89, 9.856], [3.358, 4.165, 8.802], [4.925, 0.256, 5.964], [8.336, 8.061, 10.554], [9.61, 0.079, 6.39], [5.833, 0.377, 8.43], [4.005, 2.381, 11.715], [0.012, 7.313, 9.082], [5.95, 8.423, 5.634], [5.747, 9.278, 8.7], [8.449, 2.962, 10.073], [1.522, 4.94, 10.377], [7.364, 8.308, 6.478], [9.432, 2.617, 12.648], [2.105, 6.207, 8.049], [2.648, 2.172, 12.596], [8.967, 1.576, 6.212], [1.89, 1.397, 14.984], [4.511, 8.769, 7.755], [5.548, 8.891, 10.207], [7.072, 8.589, 8.062], [4.584, 9.181, 6.161], [6.899, 9.008, 12.381], [5.359, 1.615, 12.349], [1.116, 0.447, 8.511], [4.364, 3.955, 11.798], [8.209, 4.13, 6.902], [3.106, 8.949, 5.483], [6.157, 6.602, 11.658], [9.792, 9.743, 11.67], [7.279, 3.861, 10.678], [2.132, 9.598, 16.473], [8.014, 2.541, 7.134], [8.266, 6.064, 8.803], [1.815, 7.989, 16.744], [0.682, 6.831, 7.678], [0.907, 7.991, 6.599], [1.622, 10.34, 12.733], [5.701, 8.129, 11.612], [1.533, 2.036, 8.496], [1.57, 1.31, 13.435], [8.243, 2.182, 8.706], [9.735, 6.039, 11.138], [2.145, 10.183, 7.518], [6.48, 2.259, 6.726], [0.903, 9.699, 11.439], [10.131, 0.107, 7.948], [10.202, 5.732, 7.022], [8.946, 1.943, 11.249], [7.892, 6.78, 6.309], [8.597, 5.654, 7.253], [3.987, 2.076, 7.536], [8.492, 9.428, 6.071], [10.406, 3.901, 12.252], [0.041, 4.643, 10.835], [1.675, 2.612, 18.287], [9.77, 3.86, 9.684], [5.31, 1.259, 7.168], [0.48, 10.253, 5.512], [3.626, 1.974, 10.169], [3.064, 2.584, 8.734], [1.242, 10.412, 10.035], [4.184, 8.241, 12.226], [2.675, 5.5, 9.369], [2.935, 7.319, 11.722], [8.524, 8.778, 12.003], [1.116, 7.826, 18.222], [5.094, 2.693, 18.571], [1.591, 9.142, 22.523], [7.602, 6.893, 16.139], [6.994, 9.182, 18.989], [3.33, 7.735, 20.09], [8.59, 9.142, 22.522], [5.021, 6.753, 20.224], [1.666, 6.657, 20.183], [3.341, 8.816, 24.336], [0.854, 7.459, 15.562], [8.551, 4.984, 18.753], [8.716, -0.076, 18.889], [1.587, 1.17, 22.322], [-0.044, 4.037, 18.736], [-0.161, 5.255, 20.579], [3.325, 5.245, 20.663], [5.09, 3.89, 22.522], [7.396, 1.915, 15.876], [8.591, 3.894, 22.525], [3.328, 4.029, 18.941], [6.83, -0.012, 20.656], [3.34, 1.123, 24.276], [-0.161, 6.375, 24.286], [3.342, 10.255, 22.805], [6.817, 2.536, 20.493], [6.84, 6.374, 24.281], [1.591, 3.894, 22.52], [8.688, 7.928, 18.735], [3.325, 0.128, 20.68], [3.3, 2.58, 20.318], [5.009, 1.241, 20.186], [-0.157, 3.564, 24.335], [6.786, 7.774, 20.427], [5.09, 7.67, 23.912], [-0.161, 10.257, 22.806], [6.769, 3.952, 19.054], [6.839, 3.564, 24.337], [7.445, 10.067, 16.882], [-0.161, 8.818, 24.335], [8.588, 1.17, 22.325], [3.733, 4.147, 16.736], [-0.179, 9.161, 19.186], [5.058, 5.308, 18.779], [5.313, -0.052, 18.618], [8.537, 1.389, 20.251], [8.612, 6.514, 20.207], [8.59, 7.67, 23.912], [8.591, 6.421, 22.328], [3.342, 6.374, 24.284], [5.09, 2.418, 23.911], [5.088, 1.169, 22.325], [-0.16, 1.124, 24.278], [1.642, 1.304, 20.203], [6.838, 8.815, 24.336], [-0.045, 7.775, 20.583], [5.088, 6.417, 22.328], [6.414, 5.337, 14.48], [8.59, 2.419, 23.911], [1.589, 7.671, 23.915], [-0.119, 0.032, 20.754], [6.857, 5.265, 20.662], [-0.159, 5.009, 22.812], [5.091, 9.14, 22.52], [3.341, 5.008, 22.81], [6.841, 1.123, 24.282], [1.378, 1.075, 16.856], [6.841, 5.006, 22.81], [1.589, 6.421, 22.331], [1.59, 2.419, 23.908], [6.842, 10.257, 22.808], [3.34, 3.565, 24.335], [5.619, 7.913, 18.05], [-0.248, 2.508, 20.05], [5.355, 2.886, 14.672], [5.404, 6.268, 16.404], [0.427, 6.624, 13.639], [9.984, 3.832, 16.805], [5.463, 8.129, 15.312], [6.247, 4.608, 12.463], [1.286, 0.059, 18.664], [6.499, 1.297, 13.986], [6.433, 4.189, 16.952], [4.898, 2.776, 16.47], [7.543, 8.673, 15.04], [3.322, 7.391, 16.735], [8.302, 4.34, 15.68], [7.975, 0.172, 13.922], [9.645, 5.321, 14.378], [-0.011, 1.696, 13.393], [8.026, 2.182, 18.275], [2.438, 6.332, 12.899], [8.084, 3.036, 13.485], [9.012, 7.953, 13.315], [3.411, 6.594, 10.323], [3.756, 1.288, 16.783], [4.449, 9.577, 16.78]]}, "run_times": ["melt and quench of 2 cells with the learned potential PET-MAD, 64 runs (169 atoms): 2,095 to 5,695 s each on 4 vCPUs (AMD EPYC, Intel Xeon).", "r²SCAN relaxation, 127 runs (169 atoms): 546 to 6,864 s each on 16 vCPUs (AMD EPYC, Intel Xeon).", "HSE06 single point, 4 runs (169 atoms): 672 to 1,962 s each on 16 vCPUs (AMD EPYC, Intel Xeon).", "r²SCAN relaxation, with no result as it passed its time limit: 21,604 s on 16 vCPUs (Intel Xeon)."]}